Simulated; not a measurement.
{"material": "amorphous La₅₉Si₃₆Al₅ oxynitride with 21% N", "nominal_atomic_percent": {"Al": 1.98, "La": 23.41, "N": 12.67, "O": 47.66, "Si": 14.28}, "how_its_cells_were_made": "The learned potential PET-MAD-S 1.6 cooled 6 melts of about 100 atoms (starting temperature 3900 to 4100 K) at 85 to 90 K/ps, with its pressure corrected to DFT's, to 45% of their starting temperature, and then to 300 K in a few ps. VASP, in r²SCAN+rVV10 without spin, then relaxed each glass's atoms and volume at 0 K. Springs kept the hot anions from pairing. So fast a quench leaves more disorder than a real glass has, and the composition may really crystallise or unmix.", "cell": "Number 1 of 6. One cell's values scatter about the glass's.", "atoms_in_the_cell": {"Al": 2, "La": 23, "N": 13, "O": 48, "Si": 15}, "structure": {"method": "A learned potential's quench, last relaxed in r²SCAN+rVV10 by our DFT code.", "cubic_cell_side_angstrom": 11.468, "positions_angstrom": {"Al": [[8.71, 9.91, 2.4], [7.37, 6.13, 5.02]], "La": [[4.22, 5.38, 9.38], [8.35, 7.77, 8.16], [9.1, 11.38, 8.83], [10.06, 7.71, 4.42], [1.06, 7.03, 8.21], [7.5, 3.0, 6.97], [1.62, 6.12, 0.76], [6.78, 11.01, 5.83], [5.68, 7.98, 3.04], [2.63, 9.78, 11.23], [10.1, 0.55, 4.97], [8.68, 6.09, 1.61], [1.89, 2.15, 4.26], [8.69, 2.02, 0.84], [10.59, 8.42, 11.1], [10.2, 4.67, 9.82], [4.82, 0.71, 2.44], [5.19, 1.13, 10.05], [4.92, 4.63, 1.68], [4.62, 8.93, 8.27], [3.77, 5.77, 5.39], [2.14, 2.52, 0.85], [1.87, 0.2, 7.59]], "N": [[0.39, 4.2, 7.79], [6.56, 6.4, 9.75], [2.86, 11.22, 4.08], [11.29, 1.48, 0.57], [9.52, 2.15, 10.09], [10.19, 5.23, 3.57], [0.91, 6.84, 3.43], [6.26, 6.7, 1.08], [3.58, 6.7, 2.68], [7.69, 4.27, 4.63], [0.35, 0.01, 2.96], [8.39, 0.94, 6.75], [1.04, 4.39, 5.05]], "O": [[8.11, 4.51, 11.27], [2.06, 9.12, 2.4], [9.49, 11.28, 1.59], [0.11, 7.99, 6.2], [9.52, 2.5, 3.51], [9.5, 8.42, 1.92], [3.16, 1.99, 6.22], [4.38, 1.96, 0.36], [2.95, 2.92, 8.64], [9.92, 3.69, 5.88], [10.68, 5.99, 0.3], [3.49, 10.89, 9.31], [10.34, 6.88, 9.06], [3.82, 10.26, 6.49], [5.31, 1.8, 7.75], [8.67, 10.17, 4.14], [0.13, 0.55, 9.27], [7.06, 10.01, 1.77], [0.29, 10.28, 0.46], [0.41, 10.71, 5.96], [0.79, 2.94, 10.15], [8.6, 6.77, 6.07], [7.76, 7.02, 3.55], [5.19, 10.07, 4.2], [1.83, 5.2, 9.63], [6.65, 8.9, 10.8], [3.25, 4.6, 0.2], [7.24, 0.11, 11.0], [5.15, 4.27, 4.04], [9.12, 9.36, 9.75], [6.26, 1.85, 4.76], [4.97, 10.62, 0.41], [6.68, 9.62, 7.68], [4.58, 4.24, 7.07], [5.76, 6.79, 5.29], [2.6, 0.03, 1.47], [6.65, 2.87, 2.35], [9.74, 9.67, 7.02], [3.51, 2.51, 2.76], [3.08, 8.46, 4.67], [0.82, 9.47, 8.19], [5.95, 3.72, 9.91], [1.1, 4.24, 2.36], [3.46, 6.91, 7.66], [8.15, 4.63, 8.63], [4.37, 7.68, 10.57], [1.41, 7.88, 10.63], [0.35, 1.97, 6.15]], "Si": [[7.17, 4.81, 9.94], [9.37, 3.92, 4.3], [3.68, 10.02, 4.89], [6.44, 3.25, 3.96], [1.87, 10.77, 2.79], [4.07, 2.73, 7.3], [6.55, 10.25, 0.23], [1.51, 3.76, 8.91], [2.36, 7.71, 3.3], [11.11, 1.66, 10.35], [11.15, 0.01, 1.39], [11.33, 9.46, 6.85], [5.96, 7.38, 11.04], [0.47, 5.16, 3.61], [0.09, 3.61, 6.25]]}}, "density": {"method": "The volume that VASP's r²SCAN+rVV10 gave after the learned potential's quench.", "known_error": "It was 4% from the measured density (root mean square) in 45 oxide glasses and dense films.", "g_per_cm3": 5.09}, "thermal_conductivity": {"method": "Calculated by the harmonic theory of Allen and Feldman, in r²SCAN+rVV10 without spin, by our plane-wave PAW DFT code. That relaxed the cell's atoms again at its volume, to 0.003 eV/Å, and found its force constants by perturbation theory, at 500 eV and Γ. They were interpolated to 4×4×4 wavevectors, with the long-ranged forces of the Born charges. A mode's diffusivity sums its couplings to the others by the heat flux, and we gave that sum's delta function a Gaussian's standard deviation of 1.1 meV, which is four spacings of the lower half of the modes. The modes have Bose–Einstein statistics, and the structure is frozen at every temperature. Anharmonicity, the long free paths of sound waves, any electrons' heat and a film's interfaces are left out.", "known_error": "It usually reads low, and it failed its check on films. For about 55 bulk oxide glasses at room temperature, it gave a median 0.8 of the measured value, and 0.65 to 1.1 for eight in ten. About a quarter of those were measured as diffusivities, which we multiplied by our own heat capacities. For 19 oxide and nitride films the median was 0.8 too, but that range was 0.5 to 1.6, and it predicted the changes between one laboratory's films no better than assuming none. In–Zn and In–Ga–Zn oxides read 0.45 to 0.75, and no oxide of Hf or Zr could be checked. Other temperatures are nearly unchecked, and the cold values can be much lower still, as Si₃N₄'s was at 100 K.", "cautions": ["Some of these results are doubtful; see the notes after them."], "at_300_k_w_per_m_k": 0.665, "along_x_y_and_z_at_300_k_w_per_m_k": [0.734, 0.62, 0.64], "by_temperature_w_per_m_k": {"100 K": 0.366, "150 K": 0.484, "200 K": 0.567, "250 K": 0.624, "300 K": 0.665, "400 K": 0.716, "500 K": 0.745, "600 K": 0.763}, "notes_on_the_results": {"cautions": ["In this cell, some interpolated modes away from Γ are imaginary, and are left out."]}}, "dielectric_response": {"method": "Perturbation theory in r²SCAN+rVV10 by our DFT code, on a shifted 2×2×2 mesh, with the ions' part from the harmonic modes at Γ. One soft mode can dominate that part in a cell.", "known_error": "These weren't themselves checked against measurements. In 356 oxide cells both constants were a median 2% above those of a method in VASP, whose static constant erred by about 25% against measured oxides. That one was 1.6 to 1.8 times too high for five of nine films with much La or Zr, and only 0.4 to 0.6 of the four highest measured constants, those of Nb₂O₅, SrTa₂O₆, LaLuO₃ and a bismuth borate.", "electronic_dielectric_constant": 3.9, "static_dielectric_constant": 26.1, "mean_born_charges_e": {"Al": 2.75, "La": 4.01, "N": -2.61, "O": -2.29, "Si": 3.07}}, "run_times": ["r²SCAN+rVV10 relaxation, perturbation theory with a field and Allen–Feldman sums in our DFT code (101 atoms): 519 s on 16 vCPUs (AMD EPYC)."]}